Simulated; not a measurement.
{"step": "Ni(EtCp)2* → Ni(cyclo[C(CHCH3)CHCHCHCH])(EtCp)* + H*", "abbreviations": {"EtCp": "ethylcyclopentadienyl, C7H9"}, "face": "δ-Ni₂Si(100)", "about": "Part of a network of reactions for the thermal atomic layer deposition of Ni2Si on itself. The slab was cut from the crystal at rev-vdW-DF2's lattice (a = 5.016, b = 3.715, c = 7.040 Å), and is 6.9 Å thick, with its lowest 44% of atoms held and Ni outermost. In rev-vdW-DF2 it had the lowest surface energy, by only 1 to 3%, of 57 endings of 9 low-index faces that aren't polar, each in its smallest cell, at chemical potentials midway between those of the film's equilibria with its two neighbouring solids. In rev-vdW-DF2's tests of this slab with Cl, CO and an adatom, a finer k-mesh than the energies' moved an energy of adsorption by up to 0.007 eV (0.5%), a wider cell (where the site was the same) by 0.009 eV (0.7%), and more held layers by 0.07 eV (5.0%), where the percentages are of those energies' mean size. The film is taken to be this form of the crystal, though it may grow in another, or be amorphous.", "method": "Plane-wave PAW DFT in our DFT code. rev-vdW-DF2 made the structures and vibrations, from starts that learned potentials proposed, and r²SCAN+rVV10, optB88-vdW and RPBE are single points on those structures. optB88-vdW is close kin to rev-vdW-DF2, so their agreement shows little, and RPBE has no dispersion, so it binds large fragments too weakly. A star marks what is adsorbed. Each fragment is alone in its cell on a clean face, where a film that grows is crowded and rough. Energies are electronic, with no zero-point energy unless they say so. The slab is Ni72Si36, with its lowest 48 atoms held, in a cell of 1.57 nm² by 27.5 Å, with a dipole correction. Its k-mesh is 2×2 shifted for structures and 2×2 shifted for energies, which are extrapolated from a Gaussian smearing of 0.2 eV. Each energy had a search for lower electronic states. rev-vdW-DF2's also tested for a magnet, and the other methods have spin only where it found one. Wavenumbers are with the slab held still, so by the reduced mass the stretch of a bond to one of its atoms is too low, by up to about half where that atom is much the lighter. Reactants and products are each at their lowest found, and apart, from runs that aren't among those timed here. For a metal complex that any cycle doses, a whole silane, H2, O2, O3 and N2O, that is only among the forms in which it lands from the gas. Free molecules and solids were relaxed in rev-vdW-DF2 too, in cells and meshes of their own, and each method has one cutoff for them and the slab. Atoms count as bonded within 1.22 times the sum of their covalent radii plus 0.1 Å, and hollows of different stacking aren't told apart.", "search": "The learned potential PET-MAD began 18 scans and 40 guesses with the bonds half made, and refined the lowest, which it also tried at 24 other places. Another learned potential climbed from 32 copies of the lowest tops. DFT tried 3 of the lowest paths, and a lower one may exist. Moves between sites and conformers are taken to be faster than the step. One calculator jumped between all these structures, which is the likely cause of any warning on its trajectory's energy.", "known_errors": ["Against 15 barriers of small molecules on Ru, Rh, Ir and NiAl, derived from measurements (three are those of functionals that match molecular beams, one of them RPBE), the mean absolute error was 0.41 eV (46% of the mean size) in rev-vdW-DF2, 0.50 (55%) in r²SCAN+rVV10, 0.35 (39%) in optB88-vdW and 0.16 (18%) in RPBE. On average rev-vdW-DF2 put the 7 from the gas 0.56 eV (77%) too low, the 5 splittings on the surface 0.29 eV (31%) too low and the 3 recombinations 0.28 eV (22%) too high. In rev-vdW-DF2, 29 differences between them of over 0.2 eV (0.87 on average) were 58% off, and 86% had the right sign. So rev-vdW-DF2 missed our pass mark (0.2 eV and 25%, with differences under 50% off and 85% right in sign). RPBE met it. Trends between faces are barely tested. No measured case had a halogen, a precursor or a large ligand, or was on Mo or a silicide.", "In all 26 whole reactions that were checked against tabulated enthalpies (of metal halides, carbonyls and RuO₄), all four methods put the way from the gaseous precursor to the film too far uphill, by a mean 1.6 to 1.9 eV a molecule (47% to 57% of the mean size). Their spread doesn't show this error, and how it's shared among the steps is unknown.", "A random 162 steps were searched again on PET-MAD alone, about three times as hard and from another seed. In rev-vdW-DF2 its top was over 0.1 eV lower (about 14% of a typical barrier) in 24, and that much higher in 11. Only 10 of the lower ones were converged saddles that lead to the products, and those were at most 0.5 eV lower.", "As a test of the program alone, VASP made r²SCAN+rVV10 single points on the same structures for 1099 steps of smaller fragments without spin. Its barriers differed from our DFT code's by a mean 0.004 eV (0.6% of their mean size), and by at most 0.03."], "outcome": "The top is a saddle that was converged on DFT's forces, with a negative curvature along its mode. DFT relaxations from its two sides gave the structures before and after it. Those could stop at 0.05 eV/Å, so either may be a shelf and no true minimum.", "top_above_the_reactants_eV": {"rev-vdW-DF2": 0.61, "r²SCAN+rVV10": 0.62, "optB88-vdW": 0.68, "RPBE": 0.57, "range": "0.11 eV, 18% of their mean size (0.07 eV without RPBE)"}, "top_above_the_free_molecule_eV": {"rev-vdW-DF2": -1.49, "r²SCAN+rVV10": -1.39, "optB88-vdW": -1.42, "RPBE": 0.23, "range": "1.72 eV, 152% of their mean size (0.10 eV without RPBE)", "signs": "differ, but only by RPBE's"}, "reaction_energy_eV": {"rev-vdW-DF2": -2.4, "r²SCAN+rVV10": -2.62, "optB88-vdW": -2.1, "RPBE": -1.24, "range": "1.38 eV, 66% of their mean size (0.52 eV without RPBE)", "signs": "agree"}, "rates": {"about": "By transition-state theory, at kT/h over the highest in free energy of the top and the two sides, with no tunnelling, diffusion or count of equivalent paths. Where two fragments meet, a constant is per site, and is to be multiplied by both coverages. The adsorbate's atoms vibrate harmonically on a rigid slab, with imaginary modes and those under 50 cm⁻¹ raised to that, which understates the entropy of what is loosely bound.", "°C": [200, 300, 400], "forward": {"rev-vdW-DF2_zero_point_change_to_the_top_eV": -0.12, "rev-vdW-DF2_prefactor_over_the_top_at_300_°C_per_s": "2.8e+12", "log10_rate_constant_per_s": {"rev-vdW-DF2": [7.2, 8.1, 8.8], "r²SCAN+rVV10": [7.2, 8.1, 8.8], "optB88-vdW": [6.5, 7.6, 8.3], "RPBE": [7.6, 8.5, 9.1], "range": [1.1, 0.9, 0.8], "range_without_RPBE": [0.7, 0.5, 0.5]}}, "backward": {"rev-vdW-DF2_zero_point_change_to_the_top_eV": 0.07, "rev-vdW-DF2_prefactor_over_the_top_at_300_°C_per_s": "1.3e+14", "log10_rate_constant_per_s": {"rev-vdW-DF2": [-18.8, -13.1, -9.0], "r²SCAN+rVV10": [-21.1, -15.0, -10.6], "optB88-vdW": [-16.3, -11.0, -7.2], "RPBE": [-6.1, -2.5, 0.0], "range": [15.0, 12.5, 10.6], "range_without_RPBE": [4.8, 4.0, 3.4]}}, "from_the_gas": {"about": "Of an ideal gas that is trapped at every collision, and then either leaves or takes this step, on 15 sites a nm².", "collisions_per_site_and_s_at_10_Pa": [5200.0, 4700.0, 4300.0], "log10_chance_per_collision": {"rev-vdW-DF2": [0.0, 0.0, 0.0], "r²SCAN+rVV10": [0.0, 0.0, 0.0], "optB88-vdW": [0.0, 0.0, 0.0], "RPBE": [-8.9, -8.6, -8.3], "range": [8.9, 8.6, 8.3], "range_without_RPBE": [0.0, 0.0, 0.0]}}}, "in_rev-vdW-DF2": {"apart": {"Ni(EtCp)2*": "C to 1 Ni (×3)", "Ni(cyclo[C(CHCH3)CHCHCHCH])(EtCp)*": "Ni to 4 Ni and 2 Si; C to 1 Ni (×6); C to 2 Ni (×2)", "H*": "H to 2 Ni"}, "along_the_path": {"before": {"eV_against_the_top_on_the_structures_mesh": -0.17, "parting_C6–H7_Å": 1.18, "bonded": "C to 1 Ni (×3); H to 1 Ni"}, "top": {"eV_against_the_top_on_the_structures_mesh": 0.0, "parting_C6–H7_Å": 1.54, "bonded": "C to 1 Ni (×3); H to 1 Ni"}, "after": {"eV_against_the_top_on_the_structures_mesh": -0.28, "parting_C6–H7_Å": 2.49, "bonded": "C to 1 Ni (×2); H to 2 Ni"}}, "at_the_top": {"bonds_to_the_slab_Å": {"C6–Ni(s)": [2.12], "H7–Ni(s)": [1.57], "C9–Ni(s)": [2.2], "C16–Ni(s)": [2.04]}, "own_bonds_Å": {"C2–C6": 1.52, "C6–C9": 1.44, "Ni1–C10": 2.08, "C9–C10": 1.46, "Ni1–C12": 1.95, "C10–C12": 1.43, "Ni1–C14": 2.05, "C12–C14": 1.43, "C9–C16": 1.49, "C14–C16": 1.47, "C18–C22": 1.53, "Ni1–C25": 2.11, "C22–C25": 1.5, "Ni1–C26": 2.15, "C25–C26": 1.44, "Ni1–C28": 2.14, "C26–C28": 1.42, "Ni1–C30": 2.08, "C28–C30": 1.44, "Ni1–C32": 2.1, "C25–C32": 1.44, "C30–C32": 1.43}, "bader_charge_e": -0.02, "bader_charges_e": {"Ni1": 0.58, "C2": 0.04, "C6": -0.07, "C9": -0.08, "C10": -0.11, "C12": -0.1, "C14": -0.12, "C16": -0.13, "C18": 0.04, "C22": 0.07, "C25": -0.09, "C26": -0.1, "C28": -0.1, "C30": -0.12, "C32": -0.12}, "work_function_eV": {"clean": 4.96, "with_it": 4.0}, "d_band_centre_of_the_bonded_atoms_when_clean_eV": -1.34, "largest_move_of_a_slab_atom_Å": 0.38, "wavenumbers_cm-1": "739i 39 44 49 59 71 80 88 94 127 142 181 189 222 229 254 261 269 294 301 345 351 408 414 425 439 542 565 579 588 605 630 644 733 754 763 779 793 817 822 825 854 862 863 881 892 949 968 979 984 1018 1030 1036 1037 1039 1042 1047 1057 1070 1175 1194 1198 1222 1250 1262 1292 1298 1331 1344 1351 1358 1365 1366 1401 1407 1425 1438 1442 1445 1453 1459 1636 2907 2928 2952 2955 2989 3001 3014 3018 3020 3024 3102 3106 3124 3128 3134 3143 3152", "structure_Å": "Ni1 0.00 0.00 4.08; C2 0.69 3.78 2.73; H3 0.90 3.46 3.77; H4 1.61 3.66 2.14; H5 0.42 4.84 2.73; C6 -0.44 2.92 2.18; H7 -0.48 3.78 0.90; H8 -1.43 3.15 2.61; C9 -0.21 1.50 2.02; C10 -1.14 0.45 2.41; H11 -2.22 0.60 2.49; C12 -0.49 -0.82 2.38; H13 -0.97 -1.80 2.37; C14 0.91 -0.53 2.32; H15 1.70 -1.29 2.35; C16 1.13 0.86 1.92; H17 2.00 1.41 2.30; C18 3.71 -0.11 4.76; H19 3.81 0.90 5.17; H20 3.38 -0.02 3.71; H21 4.71 -0.57 4.76; C22 2.73 -0.95 5.57; H23 2.68 -1.98 5.16; H24 3.12 -1.07 6.60; C25 1.33 -0.41 5.67; C26 0.14 -1.19 5.87; H27 0.11 -2.27 5.91; C28 -0.96 -0.31 5.97; H29 -2.00 -0.59 6.09; C30 -0.47 1.04 5.83; H31 -1.08 1.94 5.85; C32 0.94 0.98 5.68; H33 1.61 1.83 5.57; Ni(s) -0.91 2.46 0.17; Ni(s) 1.87 0.63 0.03"}}, "notes": ["Ni(EtCp)2* is taken as it lands from the gas, with no full bond from its Ni to the slab. A form with one may be much lower, and may be the one in which it lands on another face.", "Whatever has over nine atoms other than H is in a wider cell than the rest. Each energy is taken against its own cell's clean slab."], "doubts": ["Some of these results are doubtful; see the notes after them."], "notes_on_the_results": {"doubts": ["Ni(cyclo[C(CHCH3)CHCHCHCH])(EtCp)* has a ring that lies on the slab, and holds its Ni by only one carbon, so it's well on the way to splitting."]}, "run_times": ["a search for a fragment's poses with the learned potential PET-MAD (141 atoms): 2,259 s on 16 vCPUs (AMD EPYC).", "a search for a step's saddles with the learned potential PET-MAD (141 atoms): 1,806 s on 16 vCPUs (AMD EPYC).", "rev-vdW-DF2 search for a saddle and its ends in our DFT code, with the learned potential PET-MAD choosing the steps, 2 runs (141 atoms): 4,915 to 5,232 s each on 16 vCPUs (Intel Xeon).", "rev-vdW-DF2 relaxation of a slab in our DFT code (108 atoms): 70 s on 16 vCPUs (AMD EPYC).", "rev-vdW-DF2 single point on a slab in our DFT code, with a search for lower electronic states, 3 runs (108 to 141 atoms): 66 to 1,301 s each on 16 vCPUs (AMD EPYC, Intel Xeon).", "r²SCAN+rVV10 single point on a slab in our DFT code, with a search for lower electronic states, 2 runs (108 to 141 atoms): 386 to 1,338 s each on 16 vCPUs (AMD EPYC, Intel Xeon).", "optB88-vdW single point on a slab in our DFT code, with a search for lower electronic states, 2 runs (108 to 141 atoms): 70 to 115 s each on 16 vCPUs (AMD EPYC, Intel Xeon).", "RPBE single point on a slab in our DFT code, with a search for lower electronic states, 2 runs (108 to 141 atoms): 69 to 108 s each on 16 vCPUs (AMD EPYC, Intel Xeon).", "searches for saddles and their ends with a learned potential, and not DFT (141 atoms): 17 s on one shared H100.", "a run of our DFT code that needed more memory, 5 runs (141 atoms): 703 to 2,999 s each on 16 vCPUs (AMD EPYC, Intel Xeon).", "rev-vdW-DF2 force constants of an adsorbate by finite differences in our DFT code, 5 runs (141 atoms): 1,166 to 3,610 s each on 32 vCPUs (AMD EPYC, Intel Xeon).", "rev-vdW-DF2 force constants of an adsorbate by finite differences in our DFT code (141 atoms): 1,845 s on 16 vCPUs (AMD EPYC)."]}